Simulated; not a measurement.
{"formula": "Fe5Ir6Ga", "space_group": "Cmmm", "property": "Mössbauer parameters", "of": {"nucleus": "193Ir"}, "method": {"name": "r²SCAN", "program": "dft", "known_error": "These runs use the DFT code's usual PAW data, as the ground state did."}, "notes": ["The hyperfine field rests on the calculated magnetic order, leaves out its orbital and dipolar parts, which can be as large, and isn't given as a value. It has hardly been tested at this nucleus, and may be several times off.", "Spin–orbit coupling is left out, which can move the gradients at and beside Ir. In our tests it moved some heavy elements' by next to nothing, and Bi's in Bi₂Se₃ by over half.", "The gradients are those of the magnetic state, whose order, uneven filling of the orbitals or slight distortion can give a site a gradient or an asymmetry that the structure's symmetry forbids.", "The remaining notes are on the crystal's structure and ground state.", "r²SCAN puts the magnetic metals Cr, Fe and Co too low in energy beside many of their compounds, so one that has been made can seem unstable, most of all where that element is among its competing phases.", "r²SCAN can give a metal moments that are too large, or that the real one lacks, and can choose the wrong order."], "caution": "The crystal's structure or ground state is in some doubt; see the notes after the results.", "values": {"sites": {"Ir1": {"isomer_shift_mm_per_s": -0.35, "quadrupole_splitting_mm_per_s": -0.33, "Vzz_1e21_V_per_m2": -1.97, "asymmetry": 0.68, "Vzz_axis": "along b", "contact_hyperfine_field_T": null}, "Ir2": {"isomer_shift_mm_per_s": -0.13, "quadrupole_splitting_mm_per_s": 0.27, "Vzz_1e21_V_per_m2": 1.64, "asymmetry": 0.71, "Vzz_axis": "along its bonds to Fe and Ga", "contact_hyperfine_field_T": null}}, "mean_isomer_shift_mm_per_s": -0.2}, "structure": {"cell": {"a": 4.235, "b": 12.704, "c": 6.009}, "sites": [["Fe", "2a", 0, 0, 0], ["Fe", "4i", 0, 0.334, 0], ["Fe", "4j", 0, 0.3309, 0.5], ["Ir", "4l", 0, 0.5, 0.2508], ["Ir", "8n", 0, 0.1662, 0.2495], ["Ga", "2d", 0, 0, 0.5]], "relaxed_in": "r²SCAN", "starting_structure": "a calculated one from the Alexandria database"}, "ground_state": {"method": "r²SCAN", "program": "dft", "energy_above_hull_meV_per_atom": 3, "magnetic_order": "antiferromagnetic"}, "notes_on_the_results": {"notes": ["The parameters are for atoms at rest. Velocities are for the γ ray of 73 keV. The splitting has the sign of eQVzz, for the ground level's tabulated quadrupole moment Q of +751 mb (Stone, IAEA, INDC(NDS)-0833, 2021). A site's number counts its element's sites in the structure's order.", "At Ir1 the calculation gives a contact hyperfine field of size 36.2 T.", "At Ir2 the calculation gives a contact hyperfine field of size 18.7 T.", "By Löwdin's projections in the DFT code, Ir1's d orbitals hold 8.14 electrons, and dxy + dx²−y² − (dxz + dyz)/2 − dz² is +0.01, with z along the axis of Vzz; Ir2's d orbitals hold 8.15 electrons, and dxy + dx²−y² − (dxz + dyz)/2 − dz² is −0.02, with z along the axis of Vzz. These counts move charge from anions to cations, so they compare only between sites with like neighbours, and to about 0.03 electron. A positive imbalance makes Vzz more positive, but uneven p orbitals, which aren't counted, often outweigh it.", "The isomer shift is against Ir metal, from the density at the nucleus by a straight line that is fitted to the measured shifts of 7 sites. So few sites make the known error itself unsure, and five of them are complex ions, which we calculated in salts of our own choice.", "The remaining notes are on the crystal's structure and ground state.", "The crystal's relaxation moved far from the starting structure.", "The crystal's relaxation began in space group P2/m with 12 atoms in the primitive cell, and ended within 0.03 Å of the higher symmetry of space group Cmmm."]}, "run_times": {"this_property": ["r²SCAN single point with electric field gradients (24 atoms, 576 k-points, spin-polarised): 2.0 min on 16 vCPUs (Intel Xeon).", "r²SCAN single point with electric field gradients on a coarser k-mesh as a check (24 atoms, 270 k-points, spin-polarised): 89 s on 16 vCPUs (Intel Xeon).", "r²SCAN single point (24 atoms, 270 k-points, spin-polarised): 2.5 min on 16 vCPUs (Intel Xeon).", "Together these used 96 vCPU-minutes."]}}